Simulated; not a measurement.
{"material": "amorphous Si₅₃Al₂₆Ca₂₁ oxynitride with 33% N", "family": "silicate glasses and oxynitrides", "design": {"base": "Si", "second": "Al", "second_percent": 26, "third": "Ca", "third_percent": 21, "fourth": null, "fourth_percent": 0, "nitrogen": 33}, "nominal_atomic_percent": {"Al": 10.72, "Ca": 8.66, "N": 19.39, "O": 39.37, "Si": 21.86}, "method": "One cell of this glass, which learned potentials quenched from the melt and DFT then relaxed. One cell's values scatter about the glass's. Springs kept the hot anions from pairing. So fast a quench leaves more disorder than a real glass has, and the composition may really crystallise or unmix. VASP then calculated the cells in r²SCAN+rVV10 at one k-point, without spin. A cell counts as relaxed if no force is over 0.15 eV/Å. A learned potential proposes how the ions follow a strain or a field, and directions in which it slides are pinned. That can leave one cell's modulus a fifth too high. The moduli are Voigt's averages, an upper bound. Neighbours are counted within 1.32 times the cation's usual distance to its three nearest anions, and their means are over the cations. The mean bond length averages each kind of bond's median. The formation energy is from the elements' crystals and molecules, whose runs had their own cutoff and k-meshes, with no correction. The electrons' responses are plain r²SCAN's. The spectrum is of independent electrons on a finer mesh, with the empty bands raised by HSE06's shift. Tauc's line is fitted where α is 30,000 to 200,000 per cm, and no gap is given where it ends well below the cells' lowest transitions. The index is at 633 nm, from ε∞ in a finite field, with that spectrum's dispersion.", "check_against_measurements": {"summary": "Against measurements on dense films and bulk glasses of oxides and oxynitrides, this method's mean error, and its root-mean-square error in a change, were: density 1% low and 5% (45 cases); Young's modulus 18% low and 21% (29 cases); index 1% high and 3% (34 cases); dielectric constant κ 3% low and 37% (76 cases); Tauc gap 13% low and 23% (31 cases, and 1 with no value). Over amorphous materials of all sorts, they were 1% high and 2% for 50 bond lengths, and 1% high and 13% for 53 coordination numbers. No formation energy or thermal conductivity was compared.", "properties": {"density": {"bar": "met", "least_change_taken_as_resolved": "12%"}, "Young's modulus": {"bar": "missed, with an error in a change of 21% (23% among films), against a bar of 11% and 64% for predicting no change", "least_change_taken_as_resolved": "26%"}, "refractive index": {"bar": "missed, with an error in a change of 4.1% among films, against a bar of 3.5% and 19% for predicting no change", "least_change_taken_as_resolved": "7%"}, "dielectric constant κ": {"bar": "missed, with an error in a change of 37% (45% among films), against a bar of 15% and 90% for predicting no change", "least_change_taken_as_resolved": "57%"}, "Tauc gap": {"bar": "missed, with an error in a change of 23%, against a bar of 9% and 39% for predicting no change", "least_change_taken_as_resolved": "26%"}, "mean bond length": {"bar": "missed, with an error in a change of 2.7% among films, against a bar of 2% and 22% for predicting no change", "least_change_taken_as_resolved": "4%"}, "mean coordination number": {"bar": "missed, with an error in a change of 13% (15% among films), against a bar of 10% and 69% for predicting no change", "least_change_taken_as_resolved": "17%"}}}, "atoms_in_the_cell": {"Al": 10, "Ca": 9, "N": 20, "O": 40, "Si": 23}, "density_g_per_cm3": 2.844, "youngs_modulus_gpa": 123.954, "mean_coordination": 4.548, "mean_bond_length_angstrom": 1.92, "formation_energy_ev_per_atom": -2.462, "bulk_modulus_gpa": 96.804, "shear_modulus_gpa": 48.171, "failures": [], "structure_from_the_learned_potential": {"cubic_cell_side_angstrom": 10.884, "positions_angstrom": {"Al": [[7.302, 1.478, 8.566], [2.651, 8.404, 2.051], [0.488, 5.313, 7.003], [6.133, 8.442, 10.005], [2.746, 2.614, 3.633], [3.78, 5.519, 2.077], [2.509, 4.35, 5.48], [1.072, 6.058, 1.138], [3.34, 5.149, 7.914], [6.816, 5.159, 0.493]], "Ca": [[1.901, 2.133, 8.011], [7.952, 1.29, 2.225], [10.01, 2.918, 9.879], [9.382, 6.692, 9.353], [10.828, 6.545, 3.847], [10.562, 9.86, 2.203], [10.831, 1.943, 4.947], [7.166, 9.353, 7.394], [3.088, 10.373, 5.629]], "N": [[6.414, 4.256, 4.788], [5.7, 5.332, 2.046], [3.87, 10.802, 1.342], [3.701, 4.262, 3.559], [8.864, 0.588, 9.395], [3.844, 4.138, 9.319], [9.07, 3.601, 5.564], [10.408, 1.932, 7.386], [0.977, 0.892, 0.984], [5.477, 1.767, 8.776], [3.979, 7.288, 1.733], [5.035, 8.847, 5.903], [6.184, 3.602, 10.62], [8.626, 5.102, 0.272], [3.358, 6.951, 7.517], [5.176, 10.122, 9.668], [8.509, 6.289, 4.653], [6.389, 7.754, 3.172], [1.78, 9.32, 0.701], [7.727, 8.75, 5.006]], "O": [[5.944, 9.077, 0.924], [9.293, 7.988, 2.686], [1.152, 2.773, 2.92], [6.048, 4.296, 7.79], [2.924, 0.696, 9.914], [10.151, 10.029, 7.303], [9.864, 2.858, 1.247], [5.741, 7.831, 8.392], [10.032, 1.086, 3.004], [5.529, 10.252, 3.645], [3.602, 1.108, 3.767], [2.53, 5.011, 0.837], [1.882, 4.345, 7.399], [8.696, 10.455, 1.013], [8.466, 4.171, 2.976], [4.072, 4.508, 6.337], [10.748, 5.171, 2.005], [3.485, 0.463, 7.507], [8.472, 7.397, 7.39], [5.876, 2.776, 2.464], [8.161, 2.996, 8.316], [2.986, 9.479, 3.435], [1.823, 8.731, 9.043], [0.605, 6.829, 7.829], [10.304, 9.186, 10.192], [10.246, 8.113, 5.521], [0.552, 10.567, 5.001], [6.288, 6.88, 0.148], [1.409, 3.255, 10.096], [7.84, 8.927, 9.734], [6.098, 1.038, 0.72], [1.082, 5.391, 5.329], [2.135, 2.656, 5.321], [10.026, 4.626, 7.898], [1.616, 8.84, 6.511], [5.795, 6.384, 6.272], [7.912, 0.594, 7.092], [0.589, 6.967, 10.626], [3.796, 2.778, 0.765], [1.447, 7.187, 2.419]], "Si": [[5.41, 3.455, 9.088], [0.923, 8.559, 10.375], [9.363, 4.447, 1.593], [8.022, 7.675, 3.579], [0.172, 1.888, 1.984], [5.683, 4.786, 6.267], [9.304, 3.301, 7.177], [9.463, 0.566, 7.754], [5.633, 7.34, 1.686], [4.045, 10.649, 3.01], [2.826, 3.728, 10.646], [5.433, 2.576, 0.862], [4.908, 7.56, 7.018], [8.16, 4.571, 4.569], [0.153, 9.456, 6.047], [2.326, 0.085, 0.48], [5.466, 4.181, 3.323], [5.269, 10.488, 0.436], [1.905, 7.79, 7.738], [8.696, 7.544, 5.85], [6.014, 8.87, 4.507], [8.887, 10.05, 10.36], [4.287, 0.474, 8.895]]}}, "structure_relaxed_by_dft": {"cubic_cell_side_angstrom": 10.864, "positions_angstrom": {"Al": [[7.285, 1.473, 8.552], [2.659, 8.377, 2.064], [0.487, 5.32, 6.996], [6.122, 8.411, 9.985], [2.73, 2.597, 3.637], [3.759, 5.494, 2.092], [2.501, 4.331, 5.491], [1.071, 6.044, 1.139], [3.345, 5.151, 7.912], [6.83, 5.146, 0.486]], "Ca": [[1.89, 2.133, 8.002], [7.73, 0.909, 2.454], [9.962, 2.937, 9.879], [9.355, 6.714, 9.342], [10.803, 6.516, 3.843], [10.564, 9.827, 2.204], [10.791, 1.939, 4.929], [7.131, 9.353, 7.383], [3.082, 10.415, 5.591]], "N": [[6.408, 4.247, 4.79], [5.698, 5.323, 2.049], [3.86, 10.798, 1.317], [3.702, 4.238, 3.559], [8.838, 0.57, 9.378], [3.838, 4.133, 9.317], [9.062, 3.594, 5.548], [10.387, 1.942, 7.382], [0.927, 0.869, 0.975], [5.467, 1.779, 8.753], [3.968, 7.252, 1.719], [5.035, 8.865, 5.869], [6.195, 3.592, 10.605], [8.633, 5.102, 0.257], [3.348, 6.951, 7.48], [5.168, 10.11, 9.615], [8.492, 6.294, 4.672], [6.383, 7.754, 3.151], [1.783, 9.298, 0.716], [7.729, 8.762, 4.976]], "O": [[5.918, 9.06, 0.895], [9.279, 7.954, 2.664], [1.125, 2.703, 2.942], [6.033, 4.339, 7.795], [2.906, 0.707, 9.889], [10.166, 10.024, 7.28], [9.863, 2.878, 1.241], [5.725, 7.821, 8.364], [9.925, 1.075, 2.99], [5.592, 10.278, 3.585], [3.624, 1.11, 3.755], [2.518, 4.986, 0.853], [1.88, 4.35, 7.396], [8.665, 10.372, 1.028], [8.445, 4.235, 2.969], [4.063, 4.497, 6.333], [10.736, 5.163, 2.013], [3.47, 0.486, 7.479], [8.452, 7.424, 7.383], [5.89, 2.756, 2.47], [8.136, 2.995, 8.302], [3.05, 9.452, 3.434], [1.832, 8.743, 9.028], [0.601, 6.847, 7.804], [10.291, 9.159, 10.163], [10.243, 8.112, 5.499], [0.556, 10.552, 4.941], [6.282, 6.855, 0.147], [1.403, 3.243, 10.081], [7.829, 8.89, 9.709], [6.104, 1.019, 0.719], [1.079, 5.375, 5.317], [2.137, 2.63, 5.333], [10.004, 4.634, 7.885], [1.642, 8.861, 6.488], [5.767, 6.393, 6.225], [7.907, 0.598, 7.066], [0.611, 6.947, 10.597], [3.81, 2.762, 0.762], [1.436, 7.18, 2.425]], "Si": [[5.409, 3.465, 9.081], [0.933, 8.543, 10.361], [9.348, 4.441, 1.593], [8.012, 7.648, 3.567], [0.111, 1.867, 1.98], [5.674, 4.791, 6.257], [9.281, 3.308, 7.168], [9.454, 0.567, 7.743], [5.618, 7.274, 1.689], [4.071, 10.644, 2.977], [2.824, 3.712, 10.637], [5.458, 2.566, 0.864], [4.892, 7.568, 6.983], [8.15, 4.573, 4.566], [0.173, 9.452, 6.016], [2.3, 0.093, 0.478], [5.469, 4.164, 3.325], [5.25, 10.468, 0.4], [1.908, 7.802, 7.718], [8.688, 7.561, 5.841], [6.024, 8.874, 4.481], [8.867, 10.016, 10.342], [4.277, 0.494, 8.867]]}}, "run_times": ["melt and quench on the learned potential PET-MAD-S 1.6 (with VASP's single points, to correct its pressure), 6 runs (97 to 102 atoms): 8,296 to 8,827 s each on 4 vCPUs (AMD EPYC).", "r²SCAN+rVV10 relaxation in VASP, 6 runs (97 to 102 atoms): 354 to 561 s each on 16 vCPUs (AMD EPYC).", "r²SCAN response to a field in VASP, 4 runs (97 to 102 atoms): 661 to 1,812 s each on 16 vCPUs (AMD EPYC, Intel Xeon).", "r²SCAN+rVV10 force constants in VASP, 4 runs (97 to 102 atoms): 520 to 648 s each on 16 vCPUs (AMD EPYC).", "r²SCAN+rVV10 elastic constants in VASP, 6 runs (97 to 102 atoms): 849 to 1,576 s each on 16 vCPUs (AMD EPYC, Intel Xeon).", "HSE06 levels in VASP, 4 runs (97 to 102 atoms): 102 to 182 s each on 16 vCPUs (AMD EPYC).", "r²SCAN optical spectrum in VASP, 4 runs (97 to 102 atoms): 515 to 873 s each on 16 vCPUs (AMD EPYC, Intel Xeon)."]}